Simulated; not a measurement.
{"step": "AlCl* + H* → Al* + HCl*", "face": "Co(0001)", "about": "Part of a network of reactions for the thermal atomic layer deposition of Co on itself. The slab was cut from the crystal at rev-vdW-DF2's lattice (a = 2.478, c = 4.003 Å), and is 6.0 Å thick, with its lowest 50% of atoms held. It's a magnet in rev-vdW-DF2, with up to 1.7 μB on an atom, and the learned potentials that proposed its structures take no spin. In rev-vdW-DF2's tests of this slab with Cl, CO and an adatom, a finer k-mesh than the energies' moved an energy of adsorption by up to 0.02 eV (1.2%), a wider cell (where the site was the same) by 0.01 eV (0.7%), and more held layers by 0.02 eV (0.9%), where the percentages are of those energies' mean size. r²SCAN+rVV10 makes the clean slab a stronger magnet than rev-vdW-DF2 does (1.80 μB an atom against 1.67), and can stand apart on it: counted from CH₄ and H₂, it puts a C atom 0.67 eV higher, against at most 0.13 on the pure metals without spin.", "method": "Plane-wave PAW DFT in our DFT code. rev-vdW-DF2 made the structures and vibrations, from starts that learned potentials proposed, and r²SCAN+rVV10, optB88-vdW and RPBE are single points on those structures. optB88-vdW is close kin to rev-vdW-DF2, so their agreement shows little, and RPBE has no dispersion, so it binds large fragments too weakly. A star marks what is adsorbed. Each fragment is alone in its cell on a clean face, where a film that grows is crowded and rough. Energies are electronic, with no zero-point energy unless they say so. The slab is Co64, with its lowest 32 atoms held, in a cell of 0.85 nm² by 22.5 Å, with a dipole correction. Its k-mesh is 2×2 shifted for structures and 3×3 shifted for energies, which are extrapolated from a Gaussian smearing of 0.2 eV. Each energy had a search for lower electronic states. rev-vdW-DF2's also tested for a magnet, and the other methods have spin only where it found one. Reactants and products are each at their lowest found, and apart, from runs that aren't among those timed here.", "search": "The learned potential PET-MAD began 36 scans and 80 guesses with the bonds half made, and refined the lowest.", "known_errors": ["Against 9 binding energies of H, O and small molecules on Ru, Rh and Ir, derived from measurements, the mean absolute error was 0.33 eV (29% of the mean size) in rev-vdW-DF2, 0.49 (43%) in r²SCAN+rVV10, 0.33 (29%) in optB88-vdW and 0.29 (25%) in RPBE. In rev-vdW-DF2, all of them were too strong. RPBE's error is mostly that of NH₃ and two alkanes, which it binds too weakly or not at all. In rev-vdW-DF2, 7 differences between them of over 0.2 eV (0.61 on average) were 25% off, and 100% had the right sign. So rev-vdW-DF2 missed our pass mark (0.2 eV and 25%, with differences under 50% off and 85% right in sign). Trends between faces are barely tested. No measured case had a halogen, a precursor or a large ligand, or was on Mo or a compound.", "In all 26 whole reactions that were checked against tabulated enthalpies (of metal halides, carbonyls and RuO₄), all four methods put the way from the gaseous precursor to the film too far uphill, by a mean 1.6 to 1.9 eV a molecule (47% to 57% of the mean size). Their spread doesn't show this error, and how it's shared among the steps is unknown.", "A random 162 steps were searched again on PET-MAD alone, about three times as hard and from another seed. In rev-vdW-DF2 its top was over 0.1 eV lower (about 14% of a typical barrier) in 24, and that much higher in 11. Only 10 of the lower ones were converged saddles that lead to the products, and those were at most 0.5 eV lower.", "As a test of the program alone, VASP made r²SCAN+rVV10 single points on the same structures for 1099 steps of smaller fragments without spin. Its barriers differed from our DFT code's by a mean 0.004 eV (0.6% of their mean size), and by at most 0.03."], "outcome": "Its barrier is unknown, which doesn't show that the step is slow. The search with the potential found no path from these reactants to these products.", "reaction_energy_eV": {"rev-vdW-DF2": 2.26, "r²SCAN+rVV10": 2.66, "optB88-vdW": 2.26, "RPBE": 2.5, "range": "0.40 eV, 17% of their mean size (0.40 eV without RPBE)", "signs": "agree"}, "run_times": ["a search for a fragment's poses with the learned potential PET-MAD (66 atoms): 94 s on 16 vCPUs (AMD EPYC).", "a search for a step's saddles with the learned potential PET-MAD (67 atoms): 1,965 s on 16 vCPUs (AMD EPYC)."]}